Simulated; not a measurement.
{"what": "Modifying a surface, as before an etch: added HF, on hydroxylated bixbyite Y₂O₃(111), with 3.1 bridging OH per nm²", "coverage": "1 HF molecule in the cell, which is 0.5 per nm², or 1 for each (1×1) cell of the unreconstructed face", "series": "The coverage changes, through 1, 2, 4, 6 and 8 in the cell.", "method": "Plane-wave PAW DFT in our DFT code, with a smooth cutoff centred on 570 eV, a Γ-centred 2×2 mesh, a dipole correction, and Gaussian smearing of 0.02 eV, extrapolated to zero. Slabs and gases were relaxed in r²SCAN+rVV10. RPBE, rev-vdW-DF2 and HSE06 are single points on the r²SCAN+rVV10 structures and lattice, and of those only rev-vdW-DF2 has dispersion. The cell keeps the untreated lattice, so a modified layer can be strained. Energies have no zero-point, thermal or spin–orbit terms, and none is a barrier. Each slab's energy had a search for lower electronic states, spin-polarised ones included (a lighter one in HSE06). Each gas is the lowest of a few shapes, in each functional's own lowest spin, which needn't be the measured ground state.", "starting_surface": "Y₄₈H₁₂O₇₈, over 194.0 Å². The slab was cut from the bulk crystal, with 3 trilayers, of which the lowest is held. Water was split on it, at places that were sought with the learned potential PET-MAD and ranked in r²SCAN+rVV10. Its back has the same ending, which is held too.", "search": "Basin hopping with short anneals, on the learned potentials PET-MAD-XS and PET-MAD-S (1.6), which have no spin, tried 5,485 structures, with the added atoms on the surface, in its bonds and beneath it. The lowest structures with other added elements were also tried here, first on a learned potential. The surface's own atoms could move, but none was added or lost. A structure didn't count if a molecule had come off (but for a hydride that hydrogen bonds hold), if two like added atoms had bonded, if one lay among the held atoms, or if it stood over 6 Å above the starting top. DFT calculated 16 of them and relaxed 14, with PET-MAD-S choosing the optimiser's steps. The lowest in this cell needn't be the real surface's form, nor one that it can reach.", "known_errors": "This surface's values haven't been checked against measurements. On elemental metals, r²SCAN+rVV10 overbound 14 measured adatoms by a mean 12% of their bonds (0.41 eV), and RPBE erred by 5%. Against nine measured enthalpies of reactions among main-group gases, the bare electronic energies were off by a mean 2% (0.16 eV) in r²SCAN+rVV10, 8% in RPBE, 5% in rev-vdW-DF2 and 2% in HSE06. Against four of tungsten's fluorides, which also lack spin–orbit coupling, r²SCAN+rVV10 overbound by a mean 7% (0.9 eV). Removal energies haven't been checked against measurements, and aren't etch rates. They can jump by several eV between coverages, with how well the hole heals. Of about 1,600 whose remaining atoms another calculation also reached, a fifth were over 10% lower with the rest in its lowest known form. RPBE's removal energies can be far below the others'. In one test each on Si, TiN and HfO₂, relaxing the slabs in RPBE at its own volume raised them by 1, 5 and 19% (up to 0.65 eV), which closed under a fifth of that difference. A second search, twice as hard and from another seed, ended over 0.05 eV a cell above or below the first in 3 of 78 plain overlayers, and in 33 of 76 rebuilt layers. Those 33 differed by a median 3% of the mean reaction energy (0.04 eV), and four by over 10%. On the same structures and one k-point, VASP differed from our DFT code by a mean 0.7% in both 173 reaction energies (0.01 eV) and 100 removal energies (0.03 eV).", "lowest_structure_in_r²SCAN+rVV10": "The added atoms lie on the surface, and break none of its back bonds. Still whole: 0 of the 1 HF.", "reaction_energies_eV (negative is downhill)": [{"reaction": "HF(g) → HF(surface, split or whole)", "mean_from_the_starting_surface": {"r²SCAN+rVV10": -2.45, "RPBE": -1.9, "rev-vdW-DF2": -2.22, "HSE06": -2.23}, "methods_on_its_sign": "they agree"}], "taking_off_an_atom": {"about": "The energy to take one atom of the surface into the gas, alone or with ligands from within 5 Å. PET-MAD-S ranked up to 12 unlike atoms that have enough within that reach, mostly with only their own and the nearest others, and DFT relaxed what the easiest of those left behind. That had no further search, so each value is an upper bound on its reaction's energy in this cell. A lone atom was taken from a modified site. Bonds and moves are net changes, since a like atom can drop into the hole. Only these products were tried.", "from_this_surface": [{"leaves_as": "H₂O(g)", "its_unpaired_electrons_in_r²SCAN+rVV10": 0, "energy_eV": {"r²SCAN+rVV10": 2.21, "RPBE": 1.62, "rev-vdW-DF2": 2.01, "HSE06": 1.95}, "methods_on_the_sign": "they agree", "bonds_cut": {"Y–O": 2, "O–H": 1}, "its_ligands": "It had 1 of its 2 ligands, and took 1 from other atoms.", "atoms_tried": 12, "largest_move_of_the_rest_Å": 0.27, "with_the_rest_in_its_lowest_known_form": {"about": "Another calculation reached a lower structure of the remaining atoms, as the surface with OH replaced by F (1 in the cell). Getting there from this one may take several hops, which weren't calculated.", "energy_eV": {"r²SCAN+rVV10": 1.8, "RPBE": 1.21, "rev-vdW-DF2": 1.61, "HSE06": 1.56}}}]}, "the_modified_layer": {"about": "All in r²SCAN+rVV10, as means over each group. For the surface's own atoms, two numbers are the values before and after the modification. Bonds are judged by distance. A back bond joins two of the starting surface's atoms, other than H and terminal groups, and counts as broken once it's 25% longer or another atom has gone into it. ICOHP (more negative for a stronger covalent bond, and not a bond energy) and the bond order ICOBI come from our DFT code's own, still provisional projection, and compare only between bonds of the same elements. Bader's charges are left out where their basins are in doubt. Löwdin's depend on the projection, and show only trends. An H on an anion can lie near enough to Y to count as bonded to it, here and in the removals, which is only a contact.", "added_atoms": [{"atoms": "1 F, bonded to 3 Y", "height_over_those_Å": 1.14, "Bader_charge_e": -0.86, "Löwdin_charge_e": -0.56, "F–Y": {"length_Å": 2.48, "range_Å": [2.45, 2.52], "ICOHP_eV": -2.09, "ICOBI": 0.23}}, {"atoms": "1 H, bonded to 1 O", "height_over_those_Å": 0.87, "Bader_charge_e": 0.55, "Löwdin_charge_e": 0.39, "H–O": {"length_Å": 0.963, "ICOHP_eV": -9.36, "ICOBI": 0.82}}], "lowest_and_highest_added_atom_over_the_starting_top_Å": [-1.3, -0.38], "mean_distance_to_the_nearest_like_added_atom_Å": {"F": 14.97, "H": 14.97}, "the_surface's_atoms": [{"atoms": "1 O, bonded to 1 H of the added atoms", "rise_Å": 0.31, "Bader_charge_e": [-1.46, -1.36], "change_of_Löwdin_charge_e": 0.0, "back_bonds_an_atom": {"before": 3.0, "kept": 3.0}, "kept_back_bonds": {"to": "Y", "length_Å": [2.216, 2.464], "ICOHP_eV": [-4.36, -2.48], "ICOBI": [0.608, 0.309]}}, {"atoms": "3 Y, bonded to 1 F of the added atoms", "rise_Å": 0.05, "Bader_charge_e": [2.21, 2.25], "change_of_Löwdin_charge_e": 0.06, "back_bonds_an_atom": {"before": 6.0, "kept": 6.0}, "kept_back_bonds": {"to": "O", "length_Å": [2.345, 2.424], "ICOHP_eV": [-3.33, -3.0], "ICOBI": [0.458, 0.408]}}], "broken_back_bonds_in_the_cell": 0}, "levels_eV": {"about": "The edges are the highest filled and lowest empty levels on the mesh, from the vacuum over the top face. The whole slab's are often states of its untreated back, so the upper half's take only levels with a third or more of their weight above about the starting slab's middle, and can jump by 1 eV or more as a level crosses that share. They are a thin slab's, which may be surface states, and aren't the bulk's ionisation energy or electron affinity.", "edges": {"r²SCAN+rVV10": {"before": {"whole_slab": [-5.11, -1.26], "upper_half": [-5.11, -1.26]}, "after": {"whole_slab": [-5.17, -1.27], "upper_half": [-5.22, -1.03]}}, "HSE06": {"before": {"whole_slab": [-5.78, -1.14], "upper_half": [-5.78, -1.14]}, "after": {"whole_slab": [-5.85, -1.16], "upper_half": [-5.9, -0.99]}}}, "rise_of_the_vacuum_level_over_the_held_atoms'_potential": {"r²SCAN+rVV10": 0.06, "RPBE": 0.06, "rev-vdW-DF2": 0.05, "HSE06": 0.07}}, "other_structures": {"others_that_r²SCAN+rVV10_relaxed_to_within_0.01_to_0.2_eV_a_cell": 8, "some_with_other_sites_or_bonds (which needn't be the next lowest)": [{"r²SCAN+rVV10_energy_above_this_one_eV_a_cell": 0.07, "added_atoms": "1 F bonded to 2 Y; 1 H bonded to 1 O. Broken bonds of the surface's own: 2. New ones: 2."}]}, "structure": {"about": "Relaxed in r²SCAN+rVV10, in Cartesian Å, and without its 86 deepest atoms.", "cell": [[14.966, 0.0, 0.0], [-7.483, 12.961, 0.0], [0.0, 0.0, 30.0]], "added": ["H 6.83 8.60 12.27", "F 0.00 8.62 11.34"], "others": ["H 1.94 12.13 12.74", "H 2.03 5.30 12.73", "H -3.72 8.66 12.68", "H 5.82 11.72 12.51", "H -0.19 2.03 12.50", "H -2.03 12.46 12.09", "O 2.02 12.30 11.80", "O 2.15 5.13 11.79", "O -3.90 8.66 11.73", "O 5.72 11.90 11.57", "O -0.02 2.05 11.56", "O 7.24 8.68 11.40", "O -5.66 11.98 11.34", "O -1.90 12.15 11.19", "O 3.86 1.93 11.09", "O 11.38 2.35 11.08", "O 5.77 5.49 10.93", "O 7.38 2.20 10.92", "O 9.37 5.25 10.92", "O 4.01 8.55 10.89", "O -2.07 5.24 10.87", "Y -5.65 9.88 10.62", "Y 1.98 3.10 10.59", "Y 11.37 0.19 10.57", "Y 5.47 3.32 10.53", "Y 9.39 3.06 10.53", "Y 7.68 6.52 10.51", "Y -3.76 6.59 10.42", "Y 3.69 6.38 10.41", "Y 7.72 0.02 10.39", "Y -7.40 12.90 10.37", "Y -1.71 3.19 10.23", "Y -4.00 12.90 10.23", "Y -1.78 9.86 10.21", "Y 2.02 9.49 10.20", "Y -0.24 6.40 10.19", "Y 5.49 9.93 10.15", "O 0.23 10.81 9.80", "O 1.75 7.32 9.76", "O -1.98 7.77 9.74", "O 9.35 7.89 9.63", "O -3.87 10.62 9.59", "O 0.31 4.20 9.58", "O 3.70 11.11 9.58", "O 3.48 4.25 9.57", "O 9.59 0.86 9.54", "O 7.55 10.87 9.38", "O 13.21 0.86 9.36", "O 1.67 1.13 9.34", "O 7.38 6.32 8.39", "O 5.81 3.23 8.38", "O 9.28 3.40 8.38"]}, "run_times": ["r²SCAN+rVV10 relaxation of the starting surface in our DFT code, with other functionals' single points (138 atoms): 993 s on 16 vCPUs (AMD EPYC).", "r²SCAN+rVV10 relaxations of a gas in our DFT code, with other functionals' single points, 2 runs (2 to 3 atoms): 800 to 1,851 s each on 8 vCPUs (AMD EPYC).", "r²SCAN+rVV10 relaxations with the treatment undone, in our DFT code (138 atoms): 223 s on 16 vCPUs (AMD EPYC 9755).", "HSE06 single points in our DFT code, from r²SCAN+rVV10's states, 2 runs (138 to 140 atoms): 5,564 to 6,818 s each on 32 vCPUs (AMD EPYC 9755, Intel Xeon).", "basin hopping on the learned potentials PET-MAD-XS and PET-MAD-S (1.6), 2 runs (140 atoms): 1,702 to 2,674 s each on 16 vCPUs (AMD EPYC).", "r²SCAN+rVV10 relaxations of a coverage's candidates in our DFT code, with other functionals' single points (140 atoms): 5,408 s on 16 vCPUs (Intel Xeon).", "relaxations with a learned potential, and not DFT (140 atoms): 2 s on one shared H100.", "r²SCAN+rVV10 relaxations of the surfaces that products leave behind, in our DFT code, with other functionals' single points (137 atoms): 2,764 s on 16 vCPUs (AMD EPYC 9755)."]}